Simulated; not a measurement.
{"formula": "SrMgSi", "space_group": "Pnma", "property": "point defect", "of": {"defect": "Al on Mg's site"}, "method": {"name": "r²SCAN supercell at one k-point, searched from several starting structures in PBEsol, corrected for its size, and set against HSE06's band edges", "program": "VASP 6.6.1, with our DFT code for the band edges and the permittivity, and pydefect 0.10.1 for the correction"}, "notes": ["Aligned by the mean electrostatic potential, HSE06's valence-band top lies 0.16 eV below r²SCAN's, and its conduction-band bottom 0.04 eV below r²SCAN's, whose gap is 0.23 eV with the supercell's settings. Unless it is said below, a deep level stays put while those edges move, so its depth changes by that edge's shift.", "Only the nearest neighbours are listed, so longer bonds may be left out.", "The remaining notes are on the crystal's structure and ground state.", "A real form can lie above another if it is made at high pressure or temperature. DFT can also misrank two forms, as r²SCAN puts rutile above anatase, and hcp Co above bcc."], "caution": "Some of these results are doubtful; see the notes after them.", "values": {"host_band_gap_eV": 0.35, "stable_charges": [1, 0], "transition_levels": [{"charges": "+1/0", "above_valence_band_eV": 0.35, "below_conduction_band_eV": 0.01, "kind": "shallow donor"}], "formation_energy_with_fermi_level_at_valence_band_top_eV": {"+1": 0.16, "0": 0.5}, "formation_energy_with_fermi_level_in_mid_gap_eV": 0.33, "growth_for_these_energies": {"favours_the_defect": "most", "chemical_potentials_from_elements_at_0_K_eV": {"Al": -0.12, "Mg": -0.11}, "in_equilibrium_with": ["solid SrAlSi from the Materials Project"]}}, "structure": {"cell": {"a": 7.82, "b": 4.597, "c": 8.476}, "sites": [["Sr", "4c", 0.0139, 0.25, 0.1843], ["Mg", "4c", 0.1427, 0.25, 0.5646], ["Si", "4c", 0.2824, 0.25, 0.8923]], "relaxed_in": "r²SCAN", "starting_structure": "a calculated one from the Materials Project"}, "ground_state": {"method": "r²SCAN", "program": "our DFT code", "energy_above_hull_meV_per_atom": 12, "magnetic_order": "none"}, "notes_on_the_results": {"notes": ["Charges from +1 to −1 were calculated, in a supercell of 48 atoms whose images lie 11.5 Å apart. There, at one mean-value k-point, away from Γ, VASP relaxed ten defect structures with PBEsol, and then, with r²SCAN, the best at each charge that the defect held. A relaxation stops, often at its first step in the second functional, once it is predicted to gain under 4 meV more in the first or 8 meV in the second, and that gain is counted. One that runs out of steps may have up to 50 meV left. The size correction (after Kumagai and Oba) uses a static permittivity of 24 to 30 by axis, from our DFT code's perturbation theory with r²SCAN. That functional gives this crystal a direct gap of only 0.27 eV, so the permittivity is a rough one, from a coarse k-mesh that avoids the points of high symmetry.", "The level (+1/0) is shallow: no deeper state of its electron was found by a search that began in PBEsol, and a hydrogen-like model with a calculated band mass of 0.4 free-electron masses binds it by under 0.01 eV.", "At a charge of +1, it has 4 Si at 2.64 to 2.90 Å, 3 Sr at 3.35 to 3.37 Å and 2 Mg at 3.38 to 3.41 Å, where Mg had 4 Si at 2.79 to 2.98 Å, 3 Sr at 3.37 Å and 2 Mg at 3.39 Å.", "At a charge of −1 the extra electrons spread widely from each of the search's usual starting structures that settled in PBEsol, whose conduction band lies too low. So four distorted starting structures were relaxed again at a k-point where that band lies 0.25 eV higher. None gave a settled structure with those electrons localised in the gap. A DX centre isn't ruled out.", "With the Fermi level at the valence-band top, the formation energy is 1.20 eV at a charge of −1. By these runs that charge is never stable, and in a larger cell the defect may not keep it.", "The remaining notes are on the crystal's structure and ground state.", "The crystal lies 12 meV per atom above another structure of this formula, one built by analogy with a form of BaMgSi, in space group P4/nmm.", "In r²SCAN, a gap as narrow as this crystal's is often half the real one, or less."], "on_the_method": {"known_error": "Twenty donors' levels were 0.15 eV from measured ones on average, but the seven deeper than 0.1 eV were 0.4 off and the worst 1.4; formation energies were 0.5 eV off for Schottky and Frenkel pairs, nearly all in halides, and a like calculation of neutral oxygen vacancies was 0.8 eV off."}}, "run_times": {"this_property": ["Our DFT code, r²SCAN single point (12 atoms, 45 k-points): 5 s on 4 vCPUs (AMD EPYC).", "Our DFT code, HSE06 single point with band energies, 2 runs (12 atoms, 54 k-points, bands at 4 k-points): 80 to 91 s each on 16 vCPUs (Intel Xeon).", "Our DFT code, r²SCAN single point with band energies (12 atoms, 72 k-points, bands at 4 k-points): 7 s on 4 vCPUs (AMD EPYC).", "Our DFT code, r²SCAN DFPT permittivity and Born charges with their ground state (12 atoms, 45 k-points): 98 s on 16 vCPUs (Intel Xeon).", "Our DFT code, r²SCAN DFPT Γ-point phonons with their ground state (12 atoms, 45 k-points): 7.0 min on 16 vCPUs (Intel Xeon).", "pydefect, finite-size charge corrections, 10 runs: 2 to 3 s each on 4 vCPUs (AMD EPYC), summing to 24 s.", "Its runs, timed or not, include those on the perfect crystal, and any on an element, but not those behind its hull of competing phases."]}}